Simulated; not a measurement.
{"material": "amorphous Ta₇₇N₂₃", "nominal_atomic_percent": {"N": 23.0, "Ta": 77.0}, "how_its_cells_were_made": "The learned potential PET-MAD-S 1.6 cooled 6 melts of about 100 atoms (starting temperature 4400 to 4500 K) at 96 to 300 K/ps, with its pressure corrected to DFT's, to 45% of their starting temperature, and then to 300 K in a few ps. VASP, in r²SCAN at one k-point, without spin, then relaxed each glass's atoms and volume at 0 K. Springs keep nitrogen atoms from pairing while a cell is hot, so a real melt might lose that nitrogen as gas. So fast a quench leaves more disorder than a real glass has, and the composition may really crystallise or unmix.", "cell": "Number 1 of 5. One cell's values scatter about the glass's.", "atoms_in_the_cell": {"N": 23, "Ta": 77}, "structure": {"method": "A learned potential's quench, relaxed in r²SCAN by VASP.", "cubic_cell_side_angstrom": 11.562, "positions_angstrom": {"N": [[6.98, 9.57, 0.44], [8.27, 1.03, 11.2], [7.94, 5.32, 0.24], [10.86, 5.55, 0.98], [3.55, 2.28, 9.49], [8.09, 6.1, 5.92], [1.53, 4.01, 1.02], [9.47, 7.86, 11.28], [5.01, 5.87, 5.5], [5.46, 9.66, 4.81], [3.98, 1.27, 0.48], [0.52, 3.62, 5.06], [10.63, 10.85, 11.53], [6.44, 2.5, 1.14], [7.97, 8.04, 4.17], [2.19, 9.68, 2.61], [5.11, 5.56, 2.95], [9.24, 0.65, 7.71], [4.07, 7.51, 8.0], [11.31, 9.73, 5.07], [6.21, 9.45, 7.49], [8.85, 4.27, 9.49], [1.31, 4.85, 7.19]], "Ta": [[3.72, 10.88, 1.51], [6.03, 7.44, 8.9], [7.93, 8.18, 6.38], [0.51, 10.42, 1.57], [11.09, 11.54, 3.9], [10.9, 3.83, 6.75], [8.36, 11.52, 3.32], [8.48, 2.78, 7.96], [2.61, 7.71, 9.79], [2.23, 10.36, 10.71], [8.35, 3.15, 11.37], [11.26, 1.12, 8.02], [6.81, 4.81, 9.77], [5.55, 11.48, 3.75], [0.81, 5.51, 2.5], [9.06, 5.02, 2.18], [2.42, 7.89, 6.64], [4.52, 6.16, 11.22], [6.79, 6.39, 4.08], [3.34, 4.71, 6.41], [5.16, 2.95, 11.13], [9.75, 5.83, 10.77], [1.09, 1.69, 2.07], [9.72, 6.46, 4.45], [9.07, 5.75, 7.83], [0.83, 5.75, 5.36], [2.39, 2.62, 11.24], [4.61, 10.93, 6.32], [2.5, 0.11, 3.77], [10.61, 3.11, 3.7], [6.79, 9.15, 2.69], [7.41, 11.21, 7.33], [3.7, 9.08, 3.91], [0.92, 1.69, 5.68], [9.78, 0.91, 1.15], [8.35, 4.06, 5.23], [6.34, 5.14, 6.94], [2.31, 7.94, 1.21], [4.99, 7.33, 1.98], [11.54, 8.6, 10.87], [6.49, 1.86, 5.68], [3.93, 9.65, 8.48], [3.93, 5.47, 8.85], [4.53, 2.07, 2.3], [7.31, 7.35, 0.07], [10.84, 3.46, 9.64], [0.37, 6.29, 8.52], [4.56, 0.29, 10.31], [9.33, 1.45, 5.63], [4.93, 9.13, 11.35], [3.42, 4.65, 1.7], [2.59, 0.63, 8.36], [6.75, 0.19, 0.91], [9.48, 11.33, 9.76], [7.58, 2.49, 2.9], [6.97, 1.24, 9.6], [0.68, 9.68, 8.5], [11.01, 8.02, 6.46], [1.57, 10.5, 6.12], [6.33, 4.69, 1.49], [9.63, 9.11, 3.81], [3.33, 6.35, 4.11], [6.94, 9.87, 9.74], [10.06, 10.51, 6.58], [0.92, 8.37, 3.89], [3.65, 1.85, 5.7], [1.82, 3.36, 8.48], [1.16, 5.62, 11.1], [0.34, 0.91, 10.7], [9.33, 8.33, 9.06], [2.31, 3.49, 4.01], [5.01, 2.71, 8.1], [11.04, 3.45, 0.78], [10.71, 7.54, 1.7], [5.25, 3.99, 4.3], [5.15, 7.97, 6.11], [9.04, 9.68, 0.67]]}}, "density": {"method": "The volume that VASP's r²SCAN gave after the learned potential's quench.", "known_error": "Against 31 measured amorphous metals it was 3% high on average, and its root-mean-square error in a change was 9%.", "g_per_cm3": 15.3}, "resistivity": {"method": "Calculated by the Kubo–Greenwood formula, in r²SCAN without spin, by our plane-wave PAW DFT code, at 500 eV on a shifted 3×3×3 mesh. The formula's delta function is broadened to a half-width of 0.1 eV at 1/e of its height. The conductivity is averaged over the axes. The structure is VASP's relaxed one, with no thermal motion, so the temperature enters only by the Fermi function. Spin–orbit coupling, localisation beyond the cell, and a real sample's impurities, voids and surfaces are left out.", "known_error": "It narrowly missed our bar on 93 measured amorphous metals with under 40% of Mn, Fe and Co. It was about 10% low on average, and the root-mean-square error of the logarithm was 26% (32% among films), against 53% for one constant. By a split made afterwards, the 71 that are based on transition metals give 21% against 28%, with 83% of clearly different pairs in the right order, where our bar is 85%. All ten that measure over 300 µΩ cm came out at 0.4 to 0.7 of that. Only one of the 93 held nitrogen, and none was a boride or phosphide of an early transition metal.", "cautions": ["Some of these results are doubtful; see the notes after them."], "at_300_k_microohm_cm": 189.0, "at_other_broadenings_microohm_cm": {"0.05 eV": 211.0, "0.2 eV": 187.0, "0.4 eV": 182.0}, "notes_on_the_results": {"cautions": ["In this cell, Bragg reflections are stronger than in most of our glasses, and such partial order can lower the resistivity.", "Among the checked alloys that were calculated at 100 to 200 µΩ cm, one constant did as well as this method (22%), so a small difference from another such alloy may not be real."]}}, "density_of_states": {"method": "Our sums over the same levels, in r²SCAN without spin, by our plane-wave PAW DFT code, each broadened by exp(−x²/s²) with s = 0.15 eV, and counting both spins.", "known_error": "It wasn't checked against measurements. A measured Sommerfeld coefficient is larger than the bare one, by the electrons' coupling to vibrations and spins.", "at_the_fermi_level_per_ev_and_atom": 0.54}, "run_times": ["r²SCAN ground state and Kubo–Greenwood sums in our DFT code (100 atoms): 234 s on 16 vCPUs (AMD EPYC)."]}